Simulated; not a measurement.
{"fragment": "CH3", "formula": "CH3", "face": "Mo(321)", "about": "Part of a network of reactions for the thermal atomic layer deposition of Mo on itself. The slab was cut from the crystal at rev-vdW-DF2's lattice (a = 3.149 Å), and is 8.2 Å thick, with its lowest 45% of atoms held. It has narrow (110) terraces, between close-packed steps. In rev-vdW-DF2's tests of this slab with Cl, CO and an adatom, a finer k-mesh than the energies' moved an energy of adsorption by up to 0.02 eV (0.9%), a wider cell (where the site was the same) by 0.010 eV (0.5%), and more held layers by 0.007 eV (0.4%), where the percentages are of those energies' mean size.", "method": "Plane-wave PAW DFT. rev-vdW-DF2 made the structures and vibrations, from starts that learned potentials proposed, and r²SCAN+rVV10, optB88-vdW and RPBE are single points on those structures. optB88-vdW is close kin to rev-vdW-DF2, so their agreement shows little, and RPBE has no dispersion, so it binds large fragments too weakly. A star marks what is adsorbed. Each fragment is alone in its cell on a clean face, where a film that grows is crowded and rough. Energies are electronic, with no zero-point energy unless they say so. The slab is Mo66, with its lowest 30 atoms held, in a cell of 1.11 nm² by 25 Å, with a dipole correction. Its k-mesh is 2×2 shifted for structures and 3×3 for energies, which are extrapolated from a Gaussian smearing of 0.2 eV. Each energy had a search for lower electronic states. rev-vdW-DF2's also tested for a magnet, and the other methods have spin only where it found one. Free molecules and solids were relaxed in rev-vdW-DF2 too, in cells and meshes of their own, and each method has one cutoff for them and the slab. Atoms count as bonded within 1.22 times the sum of their covalent radii plus 0.1 Å, and hollows of different stacking aren't told apart. Wavenumbers are with the slab held still, so by the reduced mass the stretch of a bond to one of its atoms is too low, by up to about half where that atom is much the lighter.", "search": "The learned potential PET-MAD relaxed 32 starts, which were made by docking it at random sites. It then tried 16 changes to the lowest. Another learned potential relaxed 96 more starts. DFT relaxed 3 of the proposed structures.", "known_errors": ["Against 9 binding energies of H, O and small molecules on Ru, Rh and Ir, derived from measurements, the mean absolute error was 0.33 eV (29% of the mean size) in rev-vdW-DF2, 0.49 (43%) in r²SCAN+rVV10, 0.33 (29%) in optB88-vdW and 0.29 (25%) in RPBE. In rev-vdW-DF2, all of them were too strong. RPBE's error is mostly that of NH₃ and two alkanes, which it binds too weakly or not at all. In rev-vdW-DF2, 7 differences between them of over 0.2 eV (0.61 on average) were 25% off, and 100% had the right sign. So rev-vdW-DF2 missed our pass mark (0.2 eV and 25%, with differences under 50% off and 85% right in sign). Trends between faces are barely tested. No measured case had a halogen, a precursor or a large ligand, or was on Mo or a compound.", "A random 75 early fragments were searched again, about three times as hard and from another seed. In rev-vdW-DF2 that found a state over 0.1 eV lower (3% of a mean formation energy) in 6 of them, by at most 0.8 eV. The larger ones among them had had about 50 to 65 starts on PET-MAD, where later ones have 112."], "adsorption_energy_eV": {"reaction": "CH3(g) → CH3*", "unpaired_electrons_in_the_gas": 1, "rev-vdW-DF2": -2.82, "r²SCAN+rVV10": -2.82, "optB88-vdW": -2.76, "RPBE": -2.34, "range": "0.48 eV, 18% of their mean size (0.06 eV without RPBE)", "signs": "agree"}, "formation_energy_eV": {"reaction": "CH4(g) → CH3* + 0.5 H2(g)", "rev-vdW-DF2": -0.36, "r²SCAN+rVV10": -0.48, "optB88-vdW": -0.35, "RPBE": 0.03, "range": "0.51 eV, 167% of their mean size (0.13 eV without RPBE)", "signs": "too near zero to tell"}, "desorption": {"about": "Whole, by detailed balance with an ideal gas, assuming that every collision sticks with no barrier, on 15 sites a nm². It may react sooner. The adsorbate's atoms vibrate harmonically on a rigid slab, with imaginary modes and those under 50 cm⁻¹ raised to that, which understates the entropy of what is loosely bound.", "°C": [200, 300, 400], "rev-vdW-DF2_zero_point_change_on_adsorbing_eV": 0.1, "free_energy_of_adsorption_at_10_Pa_eV": {"rev-vdW-DF2": [-1.62, -1.39, -1.15], "r²SCAN+rVV10": [-1.63, -1.39, -1.16], "optB88-vdW": [-1.56, -1.33, -1.09], "RPBE": [-1.15, -0.91, -0.68]}, "log10_rate_constant_per_s": {"rev-vdW-DF2": [-13.0, -7.9, -4.4], "r²SCAN+rVV10": [-13.0, -8.0, -4.4], "optB88-vdW": [-12.3, -7.4, -4.0], "RPBE": [-7.9, -3.8, -0.8], "range": [5.1, 4.2, 3.6], "range_without_RPBE": [0.7, 0.6, 0.4]}}, "in_rev-vdW-DF2": {"bonded": "C to 2 Mo", "bonds_to_the_slab_Å": {"C1–Mo(s)": [2.23, 2.37]}, "own_bonds_Å": {"C1–H2": 1.11, "C1–H3": 1.13, "C1–H4": 1.1}, "bader_charge_e": -0.46, "bader_charges_e": {"C1": -0.5, "H2": 0.03, "H3": -0.02, "H4": 0.03}, "work_function_eV": {"clean": 4.45, "with_it": 4.29}, "d_band_centre_of_the_bonded_atoms_when_clean_eV": -0.15, "largest_move_of_a_slab_atom_Å": 0.1, "wavenumbers_cm-1": "101 187 244 401 514 530 1181 1306 1371 2676 2907 2970", "poses_and_their_eV_above_it_on_the_structures_mesh": [["C to 2 Mo", 0.0], ["C to 3 Mo", 0.22], ["C to 3 Mo", 0.35]], "structure_Å": "C1 0.00 0.00 1.90; H2 0.34 1.00 2.23; H3 0.87 -0.67 2.16; H4 -0.82 -0.35 2.55; Mo(s) 0.87 -1.20 0.05; Mo(s) -1.10 0.69 0.09"}, "run_times": ["a search for a fragment's poses with the learned potential PET-MAD (70 atoms): 120 s on 16 vCPUs (Intel Xeon).", "relaxations with a learned potential, and not DFT (70 atoms): 8 s on one shared H100.", "rev-vdW-DF2 relaxation of a slab, 4 runs (66 to 70 atoms): 29 to 143 s each on 16 vCPUs (AMD EPYC, Intel Xeon).", "rev-vdW-DF2 single point on a slab, with a search for lower electronic states, 3 runs (66 to 70 atoms): 16 to 746 s each on 16 vCPUs (AMD EPYC).", "r²SCAN+rVV10 single point on a slab, with a search for lower electronic states, 2 runs (66 to 70 atoms): 117 to 481 s each on 16 vCPUs (AMD EPYC).", "optB88-vdW single point on a slab, with a search for lower electronic states, 2 runs (66 to 70 atoms): 36 to 79 s each on 16 vCPUs (AMD EPYC).", "RPBE single point on a slab, with a search for lower electronic states, 2 runs (66 to 70 atoms): 34 to 55 s each on 16 vCPUs (AMD EPYC).", "rev-vdW-DF2 force constants of an adsorbate by finite differences in the DFT code (70 atoms): 521 s on 16 vCPUs (Intel Xeon)."]}